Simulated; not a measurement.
{"formula": "Ti5TaFe6", "space_group": "Cmmm", "property": "orbital make-up of the electronic states", "method": {"name": "r²SCAN, with Löwdin's projections of the states", "program": "our DFT code", "known_error": "In our tests on 61 crystals, our DFT code and VASP agreed within 0.05 eV on a centre and 1 point on a share nine times in ten, but another choice of orbitals often changes a share by 10 to 60% of itself, and typically moves a centre by 0.1 eV, or by 0.3 for an early metal's d and 0.7 for a metal's p."}, "notes": ["Our DFT code projects the states on free atoms' orbitals, made orthogonal by Löwdin's method, and our own script averages over energy, so counts and shares are approximate.", "A shell's centre is the mean energy of the middle 80% of its filled states, over all its element's atoms, and its marks are the means around their 10% and 90% points. Its count includes its share of the bonds, so a formally empty shell has one too.", "Energies are from the Fermi level, and states are counted down to −12 eV, or −17 for Ti 3d and Ta 5d. A shell may have gaps between its marks, so its centre is a mean and needn't be a level. Weight in a distant band can pull a mark far out, and the centre too.", "Densities of states are of both spins, and are converged to about 5%, except beside narrow peaks and in dips. Those at the Fermi level are averaged over about 0.1 eV, so beside a steep edge they take in its tail.", "The rest of the states lies in shells that aren't named, such as most elements' outer s, or in no orbital, as between the atoms. Most metals' empty p shells aren't projected on, so their neighbours' counts and shares take in part of that weight.", "These states are calculated without spin–orbit coupling, which would split Ta 5d.", "The remaining notes are on the crystal's structure and ground state.", "r²SCAN puts the magnetic metals Cr, Fe and Co too low in energy beside many of their compounds, so one that has been made can seem unstable, most of all where that element is among its competing phases.", "r²SCAN can give a metal moments that are too large, or that the real one lacks, and can choose the wrong order."], "caution": "The crystal's structure or ground state is in some doubt; see the notes after the results.", "structure": {"cell": {"a": 4.207, "b": 12.616, "c": 5.948}, "sites": [["Ti", "2a", 0, 0, 0], ["Ti", "4i", 0, 0.3331, 0], ["Ti", "4j", 0, 0.3316, 0.5], ["Ta", "2d", 0, 0, 0.5], ["Fe", "4l", 0, 0.5, 0.2494], ["Fe", "8n", 0, 0.1667, 0.2493]], "relaxed_in": "r²SCAN", "starting_structure": "a calculated one from the Alexandria database"}, "values": {"filled_shells": {"Ti 3d": {"electrons_per_atom": 2.9, "centre_eV": -2.25, "lower_mark_eV": -3.9, "upper_mark_eV": -1.0}, "Ta 5d": {"electrons_per_atom": 4.1, "centre_eV": -2.98, "lower_mark_eV": -4.3, "upper_mark_eV": -1.3}, "Fe 3d": {"electrons_per_atom": 7.0, "centre_eV": -1.98, "lower_mark_eV": -3.4, "upper_mark_eV": -0.8}}, "states_at_the_fermi_level_per_eV_per_atom": 0.5, "mean_states_per_eV_per_atom_in_ranges_from_the_fermi_level": {"−1.5 to 0 eV": 1.08, "−0.3 to 0 eV": 0.43, "0 to 0.3 eV": 0.56, "0 to 1.5 eV": 0.94}, "shares_at_the_fermi_level_percent": {"Fe 3d": 52, "Ti 3d": 25, "Ta 5d": 6, "the rest": 17}, "states_at_the_fermi_level_per_eV_per_atom_of_its_element": {"Ti 3d": 0.3, "Ta 5d": 0.36, "Fe 3d": 0.52}}, "ground_state": {"method": "r²SCAN", "program": "our DFT code", "energy_above_hull_meV_per_atom": 20, "magnetic_order": "ferrimagnetic", "kind_of_order_is_decided_in_this_method": false}, "notes_on_the_results": {"notes": ["Within 1.5 eV of the Fermi level the density of states, per eV and atom and averaged over about 0.1 eV, is highest (2.19) at the lower end of that range. Within 1.5 eV of the Fermi level it is lowest (0.42) at −0.15 eV.", "The remaining notes are on the crystal's structure and ground state.", "The magnetic order is undecided, since the lowest states are too close to rank with confidence."]}, "run_times": {"this_property": ["Our DFT code, r²SCAN single point with density of states (12 atoms, 486 k-points, 3,179-point k-mesh for the density of states, spin-polarised): 2.5 min on 16 vCPUs (AMD EPYC)."]}}